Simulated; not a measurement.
{"formula": "La3Ga4Si6", "space_group": "P-3m1", "property": "relaxed structure and formation energy", "method": {"name": "r²SCAN", "program": "dft", "known_error": "On alloys and other crystals with few anions or none in our tests, it missed measured formation enthalpies by 0.05 eV per atom and volumes by 1.5% on average. Its competing phases and elements may have used any of our builds. Put on one zero, their energies agreed within 0.13 meV per atom in nine of ten, but about one magnetic run in fifty ended in another state."}, "notes": ["A learned potential took the relaxation's first steps, and DFT finished it. No distortion of lower symmetry was looked for, except any that an order of spins or orbitals brings, so the crystal may be unstable against one.", "The hull is built from a list of measured and predicted phases of these elements, in the same method. Most of those were relaxed by a learned potential and then loosely by DFT, which in a few left the potential's cell as it was.", "The states at the Fermi level are averaged over about 0.1 eV.", "A label such as La1 counts that element's sites, in the structure's order.", "The formation energy is relative to double hcp La, α-Ga and diamond Si.", "Our list of phases has no other structure of this formula, so none was compared."], "structure": {"cell": {"a": 4.235, "c": 18.189}, "sites": [["La", "1a", 0, 0, 0], ["La", "2c", 0, 0, 0.3839], ["Ga", "2d", "1/3", "2/3", 0.1347], ["Ga", "2d", "1/3", "2/3", 0.7537], ["Si", "2d", "1/3", "2/3", 0.2733], ["Si", "2d", "1/3", "2/3", 0.5041], ["Si", "2d", "1/3", "2/3", 0.8934]], "relaxed_in": "r²SCAN", "before_relaxation": {"source": "a guess, made by putting other elements into another crystal's structure, and relaxing or resizing it with learned potentials", "space_group": "P-3m1", "cell": {"a": 4.229, "c": 18.174}, "sites": [["La", "1a", 0, 0, 0], ["La", "2c", 0, 0, 0.3847], ["Ga", "2d", "1/3", "2/3", 0.1333], ["Ga", "2d", "1/3", "2/3", 0.7501], ["Si", "2d", "1/3", "2/3", 0.2719], ["Si", "2d", "1/3", "2/3", 0.5034], ["Si", "2d", "1/3", "2/3", 0.8907]]}}, "values": {"formation_energy_eV_per_atom": -0.47, "energy_above_hull_meV_per_atom": 103, "cohesive_energy_eV_per_atom": 4.4, "band_gap_eV": 0.0, "states_at_fermi_level_per_eV_per_atom": 0.44, "unenhanced_sommerfeld_coefficient_mJ_per_K2_per_mol_of_atoms": 1.05, "density_g_per_cm3": 5.08, "volume_Å3_per_atom": 21.73, "magnetic_order": "none", "dimensions_of_bonding": 3, "is_polar": false, "nearest_neighbours_Å": {"Si–Si": 2.45, "Ga–Si": 2.49, "La–Si": 3.12}, "neighbours": {"La1": "6 Si at 3.12 Å and 6 Ga at 3.46 Å", "La2": "9 Si (3 at 3.17, 3 at 3.18 and 3 at 3.28 Å) and 3 Ga at 3.50 Å", "Ga1 and Ga2": "4 Si at 2.49 to 2.54 Å, 3 Ga at 3.18 Å and 3 La at 3.46 to 3.50 Å", "Si1 and Si3": "4 Ga at 2.49 to 2.54 Å and 3 La at 3.12 to 3.17 Å", "Si2": "3 Si at 2.45 Å and 6 La (3 at 3.18 and 3 at 3.28 Å)"}, "lowest_mixture_of_other_formulas": [{"formula": "La3Ga4Si2", "space_group": "C2/m", "share_of_atoms": 0.692, "formation_energy_eV_per_atom": -0.827, "structure_is_from": "Alexandria"}, {"formula": "Si", "share_of_atoms": 0.308}], "energy_above_that_mixture_meV_per_atom": 103}, "notes_on_the_results": {"notes": ["The relaxed crystal is itself among the listed phases, one built by analogy with a form of La₃Al₄Si₆.", "No lower state came from starting with parallel or opposed spins."]}, "run_times": {"relaxation_and_ground_state": ["The learned potential PET-MAD, first guess at the structure, which DFT may not use (13 atoms): 11 s on 4 vCPUs (AMD EPYC).", "r²SCAN single point, 7 runs (13 atoms): from 9 s (144 k-points, light settings) to 25 s (144 k-points, spin-polarised, light settings) on 4 vCPUs (AMD EPYC), summing to 1.8 min.", "r²SCAN single point, 4 runs: from 7 s (13 atoms, 441 k-points) to 20 s (26 atoms, 100 k-points, spin-polarised, light settings) on 16 vCPUs (AMD EPYC), summing to 59 s.", "r²SCAN relaxation (13 atoms, 162 k-points, 5 steps): 11 s on 16 vCPUs (AMD EPYC).", "r²SCAN single point with band energies (13 atoms, 225 k-points, bands at 115 k-points): 13 s on 16 vCPUs (AMD EPYC).", "Together these used 30 vCPU-minutes."]}}